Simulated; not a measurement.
{"formula": "Rb2Sr2(CO3)3", "space_group": "I2_13", "property": "spin–orbit splittings at the band edges", "method": {"name": "r²SCAN with spin–orbit coupling", "program": "dft", "known_error": "In our tests on 11 semiconductors with no atom heavier than tellurium, r²SCAN's split-off energies were typically 5% under the measured ones (in Carrier and Wei, arXiv:cond-mat/0403409), while its gaps are usually too narrow, and its spin splittings have had only one test against measurement (Sakano et al., arXiv:1205.3005)."}, "notes": ["The bands, and so the gap, were made self-consistent with spin–orbit coupling, with no atom moved.", "The remaining notes are on the crystal's structure and ground state.", "The gap in r²SCAN is typically 20 to 30% too narrow, by our tests."], "values": {"r²SCAN_gap_without_the_coupling_eV": 5.33, "r²SCAN_gap_with_the_coupling_eV": 5.33, "valence_top_at": "H", "conduction_bottom_at": "Γ", "valence_spin_splitting_meV": 0, "conduction_spin_splitting_meV": 0, "conduction_spin_splitting_coefficient_α_eV_Å": "under 0.05"}, "structure": {"cell": {"a": 9.836}, "sites": [["Rb", "8a", 0.3106, 0.3106, 0.3106], ["Sr", "8a", 0.0404, 0.0404, 0.0404], ["C", "12b", 0.3413, 0, 0.25], ["O", "12b", 0.4732, 0, 0.25], ["O", "24c", 0.0193, 0.362, 0.2772]], "relaxed_in": "r²SCAN", "starting_structure": "a calculated one from the Materials Project"}, "ground_state": {"method": "r²SCAN", "program": "dft", "energy_above_hull_meV_per_atom": 1, "magnetic_order": "none"}, "notes_on_the_results": {"notes": ["Without the coupling, neither edge is a threefold level that lies clear of the other bands, so no split-off energy is given.", "Spins at the valence edge: the band's two branches lie within 1 meV of each other. At H the level is fourfold, or nearly, so no one linear coefficient describes it.", "Spins at the conduction edge: the band's two branches lie within 1 meV of each other. Near Γ they have no splitting that is linear in k, or one with a coefficient under 0.05 eV Å."]}, "run_times": {"this_property": ["r²SCAN+SOC single point with band energies (32 atoms, 3×3×3 k-mesh, with a search for the band edges over many further k-points): 78 s on 16 vCPUs (AMD EPYC)."]}}